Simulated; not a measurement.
{"material": "YIn on Si(111)", "family": "metallic compounds on silicon and germanium", "design": {"semiconductor": "Si", "face": "(111)", "contact": "YIn"}, "name": "YIn on Si(111)", "semiconductor": "Si", "semiconductor_face": "(111)", "contact": "YIn", "contact_structure": "relaxed from COD 1539397", "contact_space_group": "Pm-3m", "spin": "none, so any magnetic order is left out", "terminating_element": null, "segregated_element": null, "method": "Periodic cells of alternating semiconductor and contact, each with two interfaces and its own orientation of the contact, which takes the strain. The learned potential PET-MAD chose each cell's endings and arrangement. Our DFT code then relaxed all but the semiconductor's middle in r²SCAN (PAW, 480 eV). A barrier joins r²SCAN's Fermi level to the bulk's HSE06 band edges through the electrostatic potential in that middle, with spin–orbit coupling in the valence edge. It and the interface energy are means of the cell's two interfaces. The interface energy is against the bulk semiconductor and the strained contact, whose strain energy is the learned potential's, at the chemical potentials given, which are in the middle of any range that is left free, and against the pure element for any added atoms. That with no reservoir has each cell at the potentials that favour it least, of those that the two crystals allow. A relaxation has settled once its forces are under 0.12 eV/Å and the next step promises under 0.03 eV, or once they are under 0.35 eV/Å and two steps have gained under 0.03 eV.", "check_against_measurements": {"summary": "This method failed its comparison with measurements on such contacts. Against published barriers of 12 compound contacts on Si and Ge, half of them sputtered nitrides and most with one reading, it was 0.30 eV off (root mean square). The difference between two contacts was 0.36 eV off, which is worse than the 0.26 eV of predicting none, and had the right sign in only 7 of 18 pairs that differ by 0.2 eV or more. Three of the nitrides, including the worst miss, had an amorphous layer at the interface, which the calculation lacks, but it fails without them too. SiGe and interface energies are unchecked. So these values are this method's, and aren't known to be a real contact's.", "properties": {}}, "notes": ["every interface is clean and at 0 K; the search lets the outer 3 to 4 Å of each crystal mix, which for a reactive metal can take up most or all of the contact, as that may be only 11 Å thick", "the search is short and can miss the lowest arrangement, and the barriers have no image lowering or band bending", "the k-mesh is shifted to leave out the zone's centre, so states at a band's very edge aren't sampled; a negative barrier means that the Fermi level lies in the band, and its size is rough", "VASP supplied the band edges' small steps from the k-mesh to the true extrema, and the spin–orbit shift"], "electron_barrier_eV": 0.35, "hole_barrier_eV": 0.77, "hse06_band_gap_eV": 1.12, "interface_energy_J_per_m2": 0.31, "interface_energy_with_no_reservoir_J_per_m2": 0.48, "values_are": "means over the cells", "cells_without_a_result": 0, "barrier_standard_error_eV": 0.1, "barrier_standard_error_is": "from the 0.14 eV by which such a contact's cells usually scatter", "chemical_potentials_against_the_elements_eV": {"Si": 0.0, "Y": -0.62, "In": -0.62}, "cells": [{"contact_face": "(111)", "contact_strains_percent": [-4.2, -4.2], "area_angstrom2": 89.7, "formula": "In20Si114Y26", "electron_barrier_eV": 0.28, "hole_barrier_eV": 0.84, "interface_energy_J_per_m2": 0.31, "rough_electron_barriers_at_the_semiconductors_upper_and_lower_faces_from_the_field_in_its_middle_eV": [0.18, 0.38], "k_mesh": [4, 4, 1], "largest_force_eV_per_angstrom": 0.056, "relaxation_settled": true, "thickest_mixed_layer_angstrom": 0.5, "contact_atoms": 46, "contact_atoms_over_3.6_angstrom_from_the_semiconductors": 30, "structure_from_the_learned_potential": {"lattice_angstrom": [[-1.923, 9.993, 0.0], [-7.693, -6.662, 0.0], [-4.148, 1.536, 40.203]], "species": ["Y", "Y", "Y", "Y", "In", "In", "In", "In", "Y", "Si", "Y", "Y", "Y", "Y", "Si", "Si", "Si", "Si", "Si", "Si", "Si", "Si", "Si", "Si", "Si", "Si", "Si", "Si", "Si", "Si", "Si", "Si", "Si", "Si", "Si", "Si", "Si", "Si", "Si", "Si", "Si", "Si", "Si", "Si", "Si", "Si", "Si", "Si", "Si", "Si", "Si", "Si", "Si", "Si", "Si", "Si", "Si", "Si", "Si", "Si", "Si", "Si", "Si", "Si", "Si", "Si", "Si", "Si", "Si", "Si", "Si", "Si", "Si", "Si", "Si", "Si", "Si", "Si", "Si", "Si", "Si", "Si", "Si", "Si", "Si", "Si", "Si", "Si", "Si", "Si", "Si", "Si", "Si", "Si", "Si", "Si", "Si", "Si", "Si", "Si", "Si", "Si", "Si", "Si", "Si", "Si", "Si", "Si", "Si", "Si", "Si", "Si", "Si", "Si", "Si", "Si", "Si", "Si", "Si", "Si", "Si", "Si", "Si", "Si", "Si", "Si", "Y", "Y", "Y", "Si", "Y", "Y", "In", "In", "In", "In", "Y", "Y", "Y", "Y", "In", "In", "In", "In", "Y", "Y", "Y", "Y", "In", "In", "In", "In", "Y", "Y", "Y", "Y", "In", "In", "In", "In"], "cartesian_positions_angstrom": [[-8.196, -6.32, -16.673], [-5.472, 6.604, -16.571], [-4.573, 1.988, -16.502], [-1.323, 4.811, -16.395], [-5.833, -1.229, -15.894], [-2.733, 7.459, -15.255], [-6.957, 3.972, -15.31], [-1.903, 2.254, -14.635], [-3.452, -0.676, -13.869], [-4.532, 2.048, -13.699], [-7.341, 0.31, -13.566], [-6.049, -3.443, -13.666], [-3.887, 4.92, -13.559], [-1.859, 9.942, -13.344], [-1.833, 5.595, -11.578], [-5.715, -1.145, -11.528], [-5.813, 5.63, -11.52], [-3.91, 2.229, -11.432], [-7.671, 2.23, -11.41], [-7.681, -4.469, -11.45], [-1.882, -1.062, -11.415], [-1.91, 3.365, -10.708], [-3.808, 6.688, -10.665], [-5.795, 3.413, -10.611], [-7.643, -0.004, -10.582], [-3.834, -0.002, -10.593], [-5.782, -3.322, -10.558], [-9.586, 3.336, -10.468], [-1.938, 3.336, -8.314], [-3.837, 6.639, -8.289], [-5.758, 3.353, -8.255], [-7.673, -0.011, -8.232], [-3.845, -0.004, -8.237], [-5.765, -3.323, -8.216], [-1.917, 9.994, -8.156], [-7.709, -2.234, -7.469], [-3.822, -2.226, -7.468], [-3.835, 4.441, -7.464], [-1.934, 1.13, -7.464], [-5.76, 1.126, -7.466], [-1.926, 7.747, -7.466], [-7.671, 4.448, -7.447], [-7.693, -2.221, -5.104], [-1.923, 7.773, -5.104], [-5.77, 1.11, -5.104], [-7.693, 4.442, -5.104], [-1.923, 1.11, -5.104], [-3.846, 4.442, -5.104], [-3.846, -2.221, -5.104], [-5.77, -1.11, -4.318], [-7.693, 2.221, -4.318], [-3.846, 2.221, -4.318], [-5.77, 5.552, -4.318], [-7.693, -4.442, -4.318], [-1.923, 5.552, -4.318], [-1.923, -1.11, -4.318], [-5.77, -1.11, -1.963], [-7.693, 2.221, -1.963], [-3.846, 2.221, -1.963], [-5.77, 5.552, -1.963], [-7.693, -4.442, -1.963], [-1.923, 5.552, -1.963], [-1.923, -1.11, -1.963], [-3.846, 0.0, -1.178], [-5.77, 3.331, -1.178], [-1.923, 3.331, -1.178], [-3.846, 6.662, -1.178], [-5.77, -3.331, -1.178], [-7.693, 0.0, -1.178], [-1.923, 9.993, -1.178], [-3.846, 0.0, 1.178], [-5.77, 3.331, 1.178], [-1.923, 3.331, 1.178], [-3.846, 6.662, 1.178], [-5.77, -3.331, 1.178], [-7.693, 0.0, 1.178], [-1.923, 9.993, 1.178], [-1.923, 1.11, 1.963], [-3.846, 4.442, 1.963], [-7.693, -2.221, 1.963], [-1.923, 7.773, 1.963], [-3.846, -2.221, 1.963], [-5.77, 1.11, 1.963], [-7.693, 4.442, 1.963], [-1.923, 1.11, 4.318], [-3.846, 4.442, 4.318], [-7.693, -2.221, 4.318], [-1.923, 7.773, 4.318], [-3.846, -2.221, 4.318], [-5.77, 1.11, 4.318], [-7.693, 4.442, 4.318], [-7.693, -4.442, 5.104], [-1.923, 5.552, 5.104], [-5.77, -1.11, 5.104], [-7.693, 2.221, 5.104], [-1.923, -1.11, 5.104], [-3.846, 2.221, 5.104], [-5.77, 5.552, 5.104], [-1.928, 5.527, 7.441], [-5.768, -1.12, 7.456], [-7.697, 2.215, 7.458], [-1.928, -1.1, 7.463], [-7.695, -4.413, 7.468], [-5.791, 5.536, 7.473], [-3.846, 2.22, 7.486], [-3.84, 6.649, 8.164], [-7.687, -6.634, 8.201], [-7.706, -0.023, 8.18], [-3.864, -0.0, 8.255], [-1.927, 3.331, 8.287], [-5.774, -3.322, 8.275], [-5.778, 3.309, 8.272], [-3.768, 6.674, 10.486], [-7.651, -6.604, 10.544], [-7.799, -0.023, 10.512], [-3.903, -0.038, 10.63], [-5.758, -3.355, 10.658], [-1.942, 3.317, 10.69], [-5.853, 3.262, 10.661], [-1.913, 0.995, 11.396], [-3.742, -2.282, 11.378], [-1.913, 7.9, 11.38], [-3.962, 4.49, 11.385], [-7.653, -2.171, 11.5], [-5.939, 0.978, 11.478], [-7.717, 4.437, 11.548], [-3.866, 2.108, 12.984], [-7.869, -4.415, 13.346], [-2.114, 5.866, 13.136], [-4.772, 7.353, 13.553], [-5.382, -1.342, 13.802], [-6.027, 4.607, 13.967], [-7.062, 1.351, 14.224], [-2.357, -0.132, 14.88], [-3.017, 4.064, 15.4], [-6.087, -3.77, 15.782], [-8.905, 2.956, 16.295], [-4.51, 6.872, 16.229], [-4.709, 1.603, 16.383], [-8.04, -1.127, 16.387], [-1.272, 2.229, 16.813], [-5.081, -1.318, 17.568], [-2.182, 7.306, 18.209], [-6.184, 4.197, 17.61], [-6.938, 1.039, 19.032], [-3.017, 4.223, 18.72], [-6.655, -3.814, 18.876], [-2.215, -0.217, 18.575], [-9.012, 3.278, 20.133], [-5.263, 6.724, 19.42], [-8.225, -1.551, 20.425], [-4.132, 1.664, 20.06], [-4.825, -1.128, 21.27], [-1.468, 1.961, 21.495], [-5.924, 4.05, 21.009], [-2.891, 7.459, 21.294], [-7.383, 1.052, 22.235], [-3.088, 4.52, 22.551], [-6.102, -3.93, 22.013], [-2.358, -0.523, 23.388]]}, "structure_relaxed_in_r2scan": {"lattice_angstrom": [[-1.923, 9.993, 0.0], [-7.693, -6.662, 0.0], [-4.155, 1.474, 40.225]], "species": ["Y", "Y", "Y", "Y", "In", "In", "In", "In", "Y", "Si", "Y", "Y", "Y", "Y", "Si", "Si", "Si", "Si", "Si", "Si", "Si", "Si", "Si", "Si", "Si", "Si", "Si", "Si", "Si", "Si", "Si", "Si", "Si", "Si", "Si", "Si", "Si", "Si", "Si", "Si", "Si", "Si", "Si", "Si", "Si", "Si", "Si", "Si", "Si", "Si", "Si", "Si", "Si", "Si", "Si", "Si", "Si", "Si", "Si", "Si", "Si", "Si", "Si", "Si", "Si", "Si", "Si", "Si", "Si", "Si", "Si", "Si", "Si", "Si", "Si", "Si", "Si", "Si", "Si", "Si", "Si", "Si", "Si", "Si", "Si", "Si", "Si", "Si", "Si", "Si", "Si", "Si", "Si", "Si", "Si", "Si", "Si", "Si", "Si", "Si", "Si", "Si", "Si", "Si", "Si", "Si", "Si", "Si", "Si", "Si", "Si", "Si", "Si", "Si", "Si", "Si", "Si", "Si", "Si", "Si", "Si", "Si", "Si", "Si", "Si", "Si", "Y", "Y", "Y", "Si", "Y", "Y", "In", "In", "In", "In", "Y", "Y", "Y", "Y", "In", "In", "In", "In", "Y", "Y", "Y", "Y", "In", "In", "In", "In", "Y", "Y", "Y", "Y", "In", "In", "In", "In"], "cartesian_positions_angstrom": [[-8.119, -6.259, -16.689], [-5.514, 6.637, -16.588], [-4.56, 2.007, -16.516], [-1.31, 4.868, -16.397], [-5.841, -1.213, -15.914], [-2.784, 7.512, -15.251], [-6.933, 3.959, -15.254], [-1.875, 2.286, -14.629], [-3.477, -0.649, -13.818], [-4.59, 2.064, -13.709], [-7.352, 0.291, -13.576], [-5.988, -3.459, -13.665], [-3.928, 4.978, -13.584], [-1.856, 9.929, -13.358], [-1.848, 5.583, -11.574], [-5.716, -1.146, -11.521], [-5.828, 5.608, -11.504], [-3.904, 2.213, -11.436], [-7.659, 2.233, -11.413], [-7.694, -4.466, -11.453], [-1.876, -1.094, -11.395], [-1.917, 3.363, -10.704], [-3.818, 6.657, -10.66], [-5.783, 3.393, -10.596], [-7.658, -0.017, -10.588], [-3.828, -0.016, -10.585], [-5.79, -3.326, -10.564], [-9.584, 3.337, -10.472], [-1.94, 3.329, -8.313], [-3.84, 6.638, -8.289], [-5.76, 3.338, -8.244], [-7.675, -0.014, -8.235], [-3.848, -0.01, -8.233], [-5.772, -3.327, -8.22], [-1.917, 9.989, -8.157], [-7.712, -2.238, -7.469], [-3.828, -2.235, -7.468], [-3.837, 4.436, -7.463], [-1.933, 1.126, -7.464], [-5.762, 1.116, -7.46], [-1.926, 7.744, -7.466], [-7.674, 4.444, -7.447], [-7.693, -2.221, -5.104], [-1.923, 7.773, -5.104], [-5.77, 1.11, -5.104], [-7.693, 4.442, -5.104], [-1.923, 1.11, -5.104], [-3.846, 4.442, -5.104], [-3.846, -2.221, -5.104], [-5.77, -1.11, -4.318], [-7.693, 2.221, -4.318], [-3.846, 2.221, -4.318], [-5.77, 5.552, -4.318], [-7.693, -4.442, -4.318], [-1.923, 5.552, -4.318], [-1.923, -1.11, -4.318], [-5.77, -1.11, -1.963], [-7.693, 2.221, -1.963], [-3.846, 2.221, -1.963], [-5.77, 5.552, -1.963], [-7.693, -4.442, -1.963], [-1.923, 5.552, -1.963], [-1.923, -1.11, -1.963], [-3.846, 0.0, -1.178], [-5.77, 3.331, -1.178], [-1.923, 3.331, -1.178], [-3.846, 6.662, -1.178], [-5.77, -3.331, -1.178], [-7.693, 0.0, -1.178], [-1.923, 9.993, -1.178], [-3.846, 0.0, 1.178], [-5.77, 3.331, 1.178], [-1.923, 3.331, 1.178], [-3.846, 6.662, 1.178], [-5.77, -3.331, 1.178], [-7.693, 0.0, 1.178], [-1.923, 9.993, 1.178], [-1.923, 1.11, 1.963], [-3.846, 4.442, 1.963], [-7.693, -2.221, 1.963], [-1.923, 7.773, 1.963], [-3.846, -2.221, 1.963], [-5.77, 1.11, 1.963], [-7.693, 4.442, 1.963], [-1.923, 1.11, 4.318], [-3.846, 4.442, 4.318], [-7.693, -2.221, 4.318], [-1.923, 7.773, 4.318], [-3.846, -2.221, 4.318], [-5.77, 1.11, 4.318], [-7.693, 4.442, 4.318], [-7.693, -4.442, 5.104], [-1.923, 5.552, 5.104], [-5.77, -1.11, 5.104], [-7.693, 2.221, 5.104], [-1.923, -1.11, 5.104], [-3.846, 2.221, 5.104], [-5.77, 5.552, 5.104], [-1.921, 5.526, 7.44], [-5.768, -1.111, 7.455], [-7.697, 2.212, 7.457], [-1.927, -1.102, 7.464], [-7.693, -4.42, 7.467], [-5.78, 5.541, 7.465], [-3.846, 2.223, 7.482], [-3.834, 6.647, 8.175], [-7.685, -6.642, 8.216], [-7.704, -0.02, 8.209], [-3.858, 0.001, 8.257], [-1.925, 3.33, 8.291], [-5.765, -3.318, 8.261], [-5.782, 3.315, 8.263], [-3.776, 6.686, 10.496], [-7.642, -6.609, 10.558], [-7.799, 0.003, 10.548], [-3.903, -0.018, 10.625], [-5.758, -3.341, 10.634], [-1.948, 3.333, 10.675], [-5.84, 3.287, 10.632], [-1.912, 1.028, 11.356], [-3.749, -2.268, 11.378], [-1.931, 7.906, 11.427], [-3.956, 4.493, 11.399], [-7.658, -2.182, 11.483], [-5.93, 1.023, 11.478], [-7.691, 4.46, 11.524], [-3.85, 2.095, 13.012], [-7.841, -4.437, 13.32], [-2.086, 5.838, 13.145], [-4.759, 7.323, 13.548], [-5.359, -1.311, 13.79], [-6.012, 4.571, 13.981], [-7.022, 1.335, 14.3], [-2.283, -0.136, 14.861], [-3.047, 4.105, 15.446], [-6.095, -3.761, 15.81], [-8.903, 2.981, 16.27], [-4.534, 6.904, 16.251], [-4.647, 1.556, 16.366], [-8.023, -1.138, 16.399], [-1.274, 2.256, 16.796], [-5.093, -1.328, 17.644], [-2.187, 7.301, 18.224], [-6.171, 4.172, 17.579], [-6.955, 1.114, 18.986], [-3.041, 4.236, 18.772], [-6.66, -3.87, 18.905], [-2.19, -0.225, 18.55], [-9.036, 3.264, 20.16], [-5.317, 6.717, 19.442], [-8.225, -1.533, 20.401], [-4.154, 1.657, 20.042], [-4.825, -1.13, 21.291], [-1.465, 1.93, 21.497], [-5.973, 4.034, 21.068], [-2.903, 7.471, 21.292], [-7.334, 1.032, 22.23], [-3.103, 4.525, 22.47], [-6.104, -3.927, 22.027], [-2.404, -0.528, 23.428]]}}, {"contact_face": "(111)", "contact_strains_percent": [-4.2, -4.2], "area_angstrom2": 89.7, "formula": "In20Si114Y20", "electron_barrier_eV": 0.42, "hole_barrier_eV": 0.7, "interface_energy_J_per_m2": 0.31, "k_mesh": [4, 4, 1], "largest_force_eV_per_angstrom": 0.052, "relaxation_settled": true, "thickest_mixed_layer_angstrom": 0.1, "contact_atoms": 40, "contact_atoms_over_3.6_angstrom_from_the_semiconductors": 24, "structure_from_the_learned_potential": {"lattice_angstrom": [[-1.923, 9.993, 0.0], [-7.693, -6.662, 0.0], [0.263, 4.252, 37.921]], "species": ["In", "In", "In", "In", "Y", "Si", "Y", "Y", "Y", "In", "In", "Si", "Si", "Si", "Si", "Si", "Si", "Si", "Si", "Si", "Si", "Si", "Si", "Si", "Si", "Si", "Si", "Si", "Si", "Si", "Si", "Si", "Si", "Si", "Si", "Si", "Si", "Si", "Si", "Si", "Si", "Si", "Si", "Si", "Si", "Si", "Si", "Si", "Si", "Si", "Si", "Si", "Si", "Si", "Si", "Si", "Si", "Si", "Si", "Si", "Si", "Si", "Si", "Si", "Si", "Si", "Si", "Si", "Si", "Si", "Si", "Si", "Si", "Si", "Si", "Si", "Si", "Si", "Si", "Si", "Si", "Si", "Si", "Si", "Si", "Si", "Si", "Si", "Si", "Si", "Si", "Si", "Si", "Si", "Si", "Si", "Si", "Si", "Si", "Si", "Si", "Si", "Si", "Si", "Si", "Si", "Si", "Si", "Si", "Si", "Si", "Si", "Si", "Si", "Si", "Si", "Si", "Si", "Si", "Si", "Si", "Si", "Si", "In", "In", "Y", "Y", "Y", "Si", "Y", "In", "In", "In", "In", "Y", "Y", "Y", "Y", "In", "In", "In", "In", "Y", "Y", "Y", "Y", "In", "In", "In", "In", "Y", "Y", "Y", "Y"], "cartesian_positions_angstrom": [[-4.452, 5.141, -15.879], [-8.699, 1.965, -15.531], [-7.245, -3.029, -15.145], [-3.327, 0.14, -15.078], [-2.489, 3.437, -13.873], [-4.921, 1.905, -13.587], [-6.93, 4.249, -13.776], [-3.59, 7.165, -13.712], [-7.302, 0.055, -13.504], [-4.818, -2.158, -13.602], [-0.689, 0.534, -13.633], [-1.898, 5.582, -11.63], [-5.693, 5.646, -11.532], [-7.688, 2.292, -11.5], [-3.969, 2.141, -11.434], [-7.688, -4.564, -11.46], [-1.848, -1.03, -11.432], [-5.698, -1.166, -11.292], [-1.936, 3.321, -10.765], [-7.677, 0.023, -10.62], [-5.783, 3.399, -10.613], [-3.769, 6.698, -10.631], [-5.759, -3.408, -10.596], [-3.791, -0.033, -10.543], [-9.575, 3.289, -10.456], [-1.939, 3.332, -8.339], [-5.776, 3.365, -8.254], [-7.682, 0.003, -8.256], [-3.834, 6.671, -8.263], [-5.781, -3.363, -8.241], [-3.825, 0.002, -8.21], [-9.601, 3.328, -8.149], [-7.704, -2.233, -7.494], [-3.84, 4.445, -7.484], [-5.757, 1.13, -7.476], [-3.851, -2.23, -7.47], [-1.916, 1.129, -7.456], [-1.917, 7.761, -7.45], [-7.682, 4.44, -7.426], [-7.693, -2.221, -5.104], [-1.923, 7.773, -5.104], [-5.77, 1.11, -5.104], [-7.693, 4.442, -5.104], [-1.923, 1.11, -5.104], [-3.846, 4.442, -5.104], [-3.846, -2.221, -5.104], [-5.77, -1.11, -4.318], [-7.693, 2.221, -4.318], [-3.846, 2.221, -4.318], [-5.77, 5.552, -4.318], [-7.693, -4.442, -4.318], [-1.923, 5.552, -4.318], [-1.923, -1.11, -4.318], [-5.77, -1.11, -1.963], [-7.693, 2.221, -1.963], [-3.846, 2.221, -1.963], [-5.77, 5.552, -1.963], [-7.693, -4.442, -1.963], [-1.923, 5.552, -1.963], [-1.923, -1.11, -1.963], [-3.846, 0.0, -1.178], [-5.77, 3.331, -1.178], [-1.923, 3.331, -1.178], [-3.846, 6.662, -1.178], [-5.77, -3.331, -1.178], [-7.693, 0.0, -1.178], [-1.923, 9.993, -1.178], [-3.846, 0.0, 1.178], [-5.77, 3.331, 1.178], [-1.923, 3.331, 1.178], [-3.846, 6.662, 1.178], [-5.77, -3.331, 1.178], [-7.693, 0.0, 1.178], [-1.923, 9.993, 1.178], [-1.923, 1.11, 1.963], [-3.846, 4.442, 1.963], [-7.693, -2.221, 1.963], [-1.923, 7.773, 1.963], [-3.846, -2.221, 1.963], [-5.77, 1.11, 1.963], [-7.693, 4.442, 1.963], [-1.923, 1.11, 4.318], [-3.846, 4.442, 4.318], [-7.693, -2.221, 4.318], [-1.923, 7.773, 4.318], [-3.846, -2.221, 4.318], [-5.77, 1.11, 4.318], [-7.693, 4.442, 4.318], [-7.693, -4.442, 5.104], [-1.923, 5.552, 5.104], [-5.77, -1.11, 5.104], [-7.693, 2.221, 5.104], [-1.923, -1.11, 5.104], [-3.846, 2.221, 5.104], [-5.77, 5.552, 5.104], [-3.857, 2.221, 7.425], [-1.93, 5.561, 7.449], [-7.698, -4.462, 7.455], [-5.781, 5.531, 7.474], [-5.763, -1.104, 7.47], [-7.701, 2.214, 7.483], [-1.911, -1.099, 7.492], [-1.937, 3.332, 8.146], [-5.79, -3.336, 8.211], [-3.834, 0.031, 8.24], [-3.857, 6.659, 8.255], [-7.705, -0.012, 8.261], [-5.765, 3.296, 8.25], [-9.601, 3.329, 8.34], [-1.971, 3.371, 10.451], [-5.828, -3.3, 10.542], [-3.862, 0.076, 10.593], [-3.865, 6.639, 10.619], [-5.755, 3.26, 10.607], [-7.774, -0.037, 10.631], [-9.606, 3.336, 10.767], [-3.922, -2.167, 11.286], [-7.773, -2.305, 11.424], [-1.934, 1.231, 11.454], [-7.571, 4.516, 11.424], [-5.852, 1.012, 11.526], [-3.855, 4.37, 11.499], [-1.953, 7.737, 11.632], [-1.233, 2.789, 13.624], [-4.793, -1.178, 13.601], [-4.244, 6.602, 13.507], [-7.955, -0.523, 13.713], [-4.596, 2.393, 13.765], [-6.607, 4.739, 13.576], [-9.049, 3.22, 13.869], [-6.276, -3.488, 15.047], [-2.372, -0.31, 15.158], [-2.834, 4.687, 15.522], [-7.081, 1.51, 15.866], [-6.007, 4.654, 16.324], [-2.537, 7.596, 16.726], [-4.992, -1.086, 16.636], [-1.153, 2.166, 16.62], [-5.152, 6.892, 18.378], [-8.686, 3.476, 17.771], [-4.347, 2.011, 17.403], [-8.099, -1.431, 17.348], [-6.971, 0.967, 19.018], [-3.012, 4.449, 18.964], [-6.344, -3.553, 18.956], [-2.368, -0.051, 18.889], [-6.12, 4.007, 19.545], [-2.583, 7.426, 20.135], [-4.994, -1.11, 20.485], [-1.255, 2.341, 20.58], [-8.18, -1.249, 21.29], [-4.365, 1.972, 21.285], [-8.735, 3.301, 21.188], [-5.263, 6.244, 21.596]]}, "structure_relaxed_in_r2scan": {"lattice_angstrom": [[-1.923, 9.993, 0.0], [-7.693, -6.662, 0.0], [0.301, 4.238, 37.927]], "species": ["In", "In", "In", "In", "Y", "Si", "Y", "Y", "Y", "In", "In", "Si", "Si", "Si", "Si", "Si", "Si", "Si", "Si", "Si", "Si", "Si", "Si", "Si", "Si", "Si", "Si", "Si", "Si", "Si", "Si", "Si", "Si", "Si", "Si", "Si", "Si", "Si", "Si", "Si", "Si", "Si", "Si", "Si", "Si", "Si", "Si", "Si", "Si", "Si", "Si", "Si", "Si", "Si", "Si", "Si", "Si", "Si", "Si", "Si", "Si", "Si", "Si", "Si", "Si", "Si", "Si", "Si", "Si", "Si", "Si", "Si", "Si", "Si", "Si", "Si", "Si", "Si", "Si", "Si", "Si", "Si", "Si", "Si", "Si", "Si", "Si", "Si", "Si", "Si", "Si", "Si", "Si", "Si", "Si", "Si", "Si", "Si", "Si", "Si", "Si", "Si", "Si", "Si", "Si", "Si", "Si", "Si", "Si", "Si", "Si", "Si", "Si", "Si", "Si", "Si", "Si", "Si", "Si", "Si", "Si", "Si", "Si", "In", "In", "Y", "Y", "Y", "Si", "Y", "In", "In", "In", "In", "Y", "Y", "Y", "Y", "In", "In", "In", "In", "Y", "Y", "Y", "Y", "In", "In", "In", "In", "Y", "Y", "Y", "Y"], "cartesian_positions_angstrom": [[-4.456, 5.142, -15.903], [-8.69, 1.985, -15.577], [-7.258, -3.074, -15.187], [-3.367, 0.161, -15.038], [-2.488, 3.46, -13.811], [-4.953, 1.911, -13.594], [-6.926, 4.246, -13.802], [-3.603, 7.172, -13.72], [-7.343, 0.077, -13.52], [-4.829, -2.198, -13.642], [-0.652, 0.601, -13.664], [-1.905, 5.596, -11.603], [-5.68, 5.616, -11.526], [-7.683, 2.294, -11.482], [-3.982, 2.162, -11.429], [-7.693, -4.557, -11.442], [-1.837, -1.033, -11.433], [-5.7, -1.157, -11.345], [-1.938, 3.332, -10.736], [-7.678, 0.027, -10.61], [-5.783, 3.397, -10.574], [-3.779, 6.694, -10.616], [-5.749, -3.4, -10.621], [-3.788, -0.032, -10.57], [-9.572, 3.292, -10.461], [-1.947, 3.333, -8.325], [-5.776, 3.354, -8.229], [-7.68, -0.002, -8.252], [-3.84, 6.673, -8.256], [-5.781, -3.36, -8.258], [-3.829, 0.0, -8.229], [-9.606, 3.325, -8.152], [-7.703, -2.235, -7.493], [-3.844, 4.448, -7.472], [-5.757, 1.121, -7.47], [-3.854, -2.228, -7.471], [-1.922, 1.126, -7.456], [-1.917, 7.759, -7.448], [-7.686, 4.442, -7.426], [-7.693, -2.221, -5.104], [-1.923, 7.773, -5.104], [-5.77, 1.11, -5.104], [-7.693, 4.442, -5.104], [-1.923, 1.11, -5.104], [-3.846, 4.442, -5.104], [-3.846, -2.221, -5.104], [-5.77, -1.11, -4.318], [-7.693, 2.221, -4.318], [-3.846, 2.221, -4.318], [-5.77, 5.552, -4.318], [-7.693, -4.442, -4.318], [-1.923, 5.552, -4.318], [-1.923, -1.11, -4.318], [-5.77, -1.11, -1.963], [-7.693, 2.221, -1.963], [-3.846, 2.221, -1.963], [-5.77, 5.552, -1.963], [-7.693, -4.442, -1.963], [-1.923, 5.552, -1.963], [-1.923, -1.11, -1.963], [-3.846, 0.0, -1.178], [-5.77, 3.331, -1.178], [-1.923, 3.331, -1.178], [-3.846, 6.662, -1.178], [-5.77, -3.331, -1.178], [-7.693, 0.0, -1.178], [-1.923, 9.993, -1.178], [-3.846, 0.0, 1.178], [-5.77, 3.331, 1.178], [-1.923, 3.331, 1.178], [-3.846, 6.662, 1.178], [-5.77, -3.331, 1.178], [-7.693, 0.0, 1.178], [-1.923, 9.993, 1.178], [-1.923, 1.11, 1.963], [-3.846, 4.442, 1.963], [-7.693, -2.221, 1.963], [-1.923, 7.773, 1.963], [-3.846, -2.221, 1.963], [-5.77, 1.11, 1.963], [-7.693, 4.442, 1.963], [-1.923, 1.11, 4.318], [-3.846, 4.442, 4.318], [-7.693, -2.221, 4.318], [-1.923, 7.773, 4.318], [-3.846, -2.221, 4.318], [-5.77, 1.11, 4.318], [-7.693, 4.442, 4.318], [-7.693, -4.442, 5.104], [-1.923, 5.552, 5.104], [-5.77, -1.11, 5.104], [-7.693, 2.221, 5.104], [-1.923, -1.11, 5.104], [-3.846, 2.221, 5.104], [-5.77, 5.552, 5.104], [-3.855, 2.219, 7.425], [-1.931, 5.563, 7.448], [-7.696, -4.459, 7.456], [-5.784, 5.539, 7.469], [-5.763, -1.105, 7.471], [-7.698, 2.212, 7.473], [-1.916, -1.098, 7.492], [-1.935, 3.334, 8.15], [-5.789, -3.334, 8.228], [-3.837, 0.027, 8.256], [-3.861, 6.662, 8.251], [-7.7, -0.013, 8.256], [-5.766, 3.306, 8.227], [-9.595, 3.327, 8.325], [-1.972, 3.366, 10.458], [-5.833, -3.304, 10.568], [-3.872, 0.063, 10.618], [-3.865, 6.63, 10.609], [-5.76, 3.261, 10.572], [-7.765, -0.037, 10.616], [-9.606, 3.326, 10.736], [-3.92, -2.179, 11.342], [-7.784, -2.303, 11.429], [-1.929, 1.221, 11.44], [-7.562, 4.496, 11.425], [-5.862, 1.042, 11.523], [-3.861, 4.362, 11.482], [-1.947, 7.724, 11.604], [-1.274, 2.734, 13.655], [-4.791, -1.138, 13.64], [-4.204, 6.58, 13.517], [-7.944, -0.516, 13.719], [-4.619, 2.403, 13.803], [-6.591, 4.74, 13.59], [-9.062, 3.2, 13.809], [-6.254, -3.498, 15.028], [-2.369, -0.262, 15.186], [-2.858, 4.672, 15.571], [-7.096, 1.515, 15.898], [-6.039, 4.639, 16.339], [-2.528, 7.596, 16.707], [-5.012, -1.078, 16.655], [-1.128, 2.19, 16.651], [-5.137, 6.885, 18.374], [-8.702, 3.448, 17.82], [-4.358, 2.022, 17.423], [-8.119, -1.406, 17.429], [-6.975, 0.994, 19.071], [-3.034, 4.447, 19.0], [-6.297, -3.547, 18.922], [-2.353, -0.087, 18.851], [-6.117, 4.014, 19.548], [-2.55, 7.447, 20.096], [-4.969, -1.119, 20.494], [-1.21, 2.311, 20.5], [-8.196, -1.284, 21.267], [-4.32, 1.981, 21.266], [-8.725, 3.299, 21.214], [-5.211, 6.257, 21.584]]}}], "notes_on_the_results": {"notes": ["the search could add or remove atoms at the chemical potentials given, as if from a reservoir, and the interface energy includes what that gained; had the two crystals been their only source, with pure elements left over, the same cells would give 0.48 J/m², or less if those elements reacted in turn"]}, "run_times": ["structure search with the learned potential PET-MAD, 2 runs (154 to 160 atoms): 484 to 516 s each on 16 vCPUs (Intel Xeon).", "r²SCAN relaxation in our DFT code, 2 runs (154 to 160 atoms): 80 to 202 s each on 16 vCPUs (AMD EPYC, Intel Xeon).", "r²SCAN single point in our DFT code (160 atoms): 668 s on 16 vCPUs (AMD EPYC).", "r²SCAN single point in our DFT code (154 atoms): 222 s on 16 vCPUs (Intel Xeon)."]}